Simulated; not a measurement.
{"formula": "CsKSiF6", "space_group": "P312", "property": "band gap", "method": {"name": "HSE06, without phonons or spin–orbit coupling, but for the values that name the coupling", "program": "dft"}, "structure": {"cell": {"a": 6.079, "c": 5.642}, "sites": [["Cs", "1a", 0, 0, 0], ["K", "1d", "1/3", "2/3", 0.5], ["Si", "1f", "2/3", "1/3", 0.5], ["F", "6l", 0.4383, 0.1043, 0.6735]], "relaxed_in": "r²SCAN", "starting_structure": "a calculated one from the Alexandria database"}, "values": {"band_gap_eV": 8.43, "gap_type": "direct", "valence_top_at": "Γ", "conduction_bottom_at": "Γ", "least_direct_gap_eV": 8.43, "band_gap_with_spin_orbit_eV": 8.43}, "ground_state": {"method": "r²SCAN", "program": "dft", "energy_above_hull_meV_per_atom": 60, "band_gap_eV": 7.2, "magnetic_order": "none"}, "notes_on_the_results": {"notes": ["Spin–orbit coupling doesn't change the gap in r²SCAN on this structure, and so is taken not to change HSE06's."], "on_the_method": {"known_error": "In our tests on 19 halides to which it gave over 6 eV, HSE06 was 2 eV narrower than the measured gap on average."}}, "run_times": {"this_property": ["HSE06 single point with band energies (9 atoms, 36 k-points, bands at 2 k-points): 18 s on 16 vCPUs (Intel Xeon).", "r²SCAN+SOC single point with band energies (9 atoms, 4×4×4 k-mesh, with a search for the band edges over many further k-points): 24 s on 16 vCPUs (Intel Xeon).", "Together these used 11 vCPU-minutes.", "Of these, the runs added for a study of the band edges with spin–orbit coupling (methods run: r²SCAN+SOC) used 6.4 vCPU-minutes.", "A calculation may also rest on runs that weren't added for it."]}}